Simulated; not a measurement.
{"formula": "LaHfB4", "space_group": "P6/mmm", "property": "orbital make-up of the electronic states", "method": {"name": "r²SCAN, with Löwdin's projections of the states", "program": "our DFT code", "known_error": "In our tests on 61 crystals, our DFT code and VASP agreed within 0.05 eV on a centre and 1 point on a share nine times in ten, but another choice of orbitals often changes a share by 10 to 60% of itself, and typically moves a centre by 0.1 eV, or by 0.3 for an early metal's d and 0.7 for a metal's p."}, "notes": ["Our DFT code projects the states on free atoms' orbitals, made orthogonal by Löwdin's method, and our own script averages over energy, so counts and shares are approximate.", "A shell's centre is the mean energy of the middle 80% of its filled states, over all its element's atoms, and its marks are the means around their 10% and 90% points. Its count includes its share of the bonds, so a formally empty shell has one too.", "Energies are from the Fermi level, and states are counted down to −12 eV, or −17 for La 5d, Hf 5d and B 2p. A shell may have gaps between its marks, so its centre is a mean and needn't be a level. Weight in a distant band can pull a mark far out, and the centre too.", "Densities of states are of both spins, and are converged to about 5%, except beside narrow peaks and in dips. Those at the Fermi level are averaged over about 0.1 eV, so beside a steep edge they take in its tail.", "The rest of the states lies in shells that aren't named, such as most elements' outer s, or in no orbital, as between the atoms. Most metals' empty p shells aren't projected on, so their neighbours' counts and shares take in part of that weight.", "The d shell of La is wide enough to take in part of the neighbours' states, so its weight in the filled states and at the Fermi level can be too high.", "The f shell of La is empty in the free atom, so its count is mixed in from other states, and its weight in the filled states and at the Fermi level depends much on the projection.", "These states are calculated without spin–orbit coupling, which would split Hf 5d."], "values": {"filled_shells": {"La 5d": {"electrons_per_atom": 2.2, "centre_eV": -2.59, "lower_mark_eV": -10.2, "upper_mark_eV": -0.3}, "La 4f": {"electrons_per_atom": 0.2, "centre_eV": -1.5, "lower_mark_eV": -5.3, "upper_mark_eV": -0.2}, "Hf 5d": {"electrons_per_atom": 2.9, "centre_eV": -3.71, "lower_mark_eV": -9.0, "upper_mark_eV": -0.8}, "B 2p": {"electrons_per_atom": 2.4, "centre_eV": -3.67, "lower_mark_eV": -8.5, "upper_mark_eV": -1.1}}, "states_at_the_fermi_level_per_eV_per_atom": 0.3, "mean_states_per_eV_per_atom_in_ranges_from_the_fermi_level": {"−1.5 to 0 eV": 0.37, "−0.3 to 0 eV": 0.31, "0 to 0.3 eV": 0.23, "0 to 1.5 eV": 0.16}, "shares_at_the_fermi_level_percent": {"La 5d": 43, "B 2p": 23, "Hf 5d": 19, "La 4f": 7, "the rest": 8}, "states_at_the_fermi_level_per_eV_per_atom_of_its_element": {"La 5d": 0.76, "La 4f": 0.12, "Hf 5d": 0.34, "B 2p": 0.1}}, "structure": {"cell": {"a": 3.2, "c": 7.937}, "sites": [["La", "1a", 0, 0, 0], ["Hf", "1b", 0, 0, 0.5], ["B", "4h", "1/3", "2/3", 0.2867]], "relaxed_in": "r²SCAN", "starting_structure": "a calculated one from the Open Quantum Materials Database"}, "ground_state": {"method": "r²SCAN", "program": "our DFT code", "energy_above_hull_meV_per_atom": 91, "magnetic_order": "none"}, "notes_on_the_results": {"notes": ["Within 1.5 eV of the Fermi level the density of states, per eV and atom and averaged over about 0.1 eV, is highest (0.71) at −1.10 eV. It stays above half of that from −1.33 to −0.88 eV. Within 1.5 eV of the Fermi level it is lowest (0.088) at +0.90 eV."]}, "run_times": {"this_property": ["Our DFT code, r²SCAN single point with density of states (6 atoms, 845 k-points, 5,184-point k-mesh for the density of states): 28 s on 4 vCPUs (Intel Xeon)."]}}